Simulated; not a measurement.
{"formula": "CaMn4Ge6", "space_group": "I-42m", "property": "orbital make-up of the electronic states", "method": {"name": "r²SCAN, with Löwdin's projections of the states", "program": "our DFT code", "known_error": "In our tests on 61 crystals, our DFT code and VASP agreed within 0.05 eV on a centre and 1 point on a share nine times in ten, but another choice of orbitals often changes a share by 10 to 60% of itself, and typically moves a centre by 0.1 eV, or by 0.3 for an early metal's d and 0.7 for a metal's p."}, "notes": ["Our DFT code projects the states on free atoms' orbitals, made orthogonal by Löwdin's method, and our own script averages over energy, so counts and shares are approximate.", "A shell's centre is the mean energy of the middle 80% of its filled states, over all its element's atoms, and its marks are the means around their 10% and 90% points. Its count includes its share of the bonds, so a formally empty shell has one too.", "Energies are from the Fermi level, and states are counted down to −12 eV, or −17 for Ge 4s and Ge 4p. A shell may have gaps between its marks, so its centre is a mean and needn't be a level. Weight in a distant band can pull a mark far out, and the centre too.", "Densities of states are of both spins, and are converged to about 5%, except beside narrow peaks and in dips. Those at the Fermi level are averaged over about 0.1 eV, so beside a steep edge they take in its tail.", "The rest of the states lies in shells that aren't named, such as most elements' outer s, or in no orbital, as between the atoms. Most metals' empty p shells aren't projected on, so their neighbours' counts and shares take in part of that weight.", "The empty d shell of Ca is projected on for the shares, and not for the counts.", "The d shell of Ca is wide enough to take in part of the neighbours' states, so its weight at the Fermi level can be too high.", "The remaining notes are on the crystal's structure and ground state.", "r²SCAN can give a metal moments that are too large, or that the real one lacks, and can choose the wrong order."], "caution": "The crystal's structure or ground state is in some doubt; see the notes after the results.", "values": {"filled_shells": {"Mn 3d": {"electrons_per_atom": 5.8, "centre_eV": -2.67, "lower_mark_eV": -4.7, "upper_mark_eV": -0.9}, "Ge 4s": {"electrons_per_atom": 1.6, "centre_eV": -8.68, "lower_mark_eV": -11.0, "upper_mark_eV": -3.7}, "Ge 4p": {"electrons_per_atom": 2.9, "centre_eV": -3.28, "lower_mark_eV": -7.2, "upper_mark_eV": -1.0}}, "states_at_the_fermi_level_per_eV_per_atom": 0.33, "mean_states_per_eV_per_atom_in_ranges_from_the_fermi_level": {"−1.5 to 0 eV": 0.52, "−0.3 to 0 eV": 0.32, "0 to 0.3 eV": 0.7, "0 to 1.5 eV": 0.65}, "shares_at_the_fermi_level_percent": {"Mn 3d": 57, "Ge 4p": 29, "Ca 3d": 5, "Ge 4s": 4, "the rest": 6}, "states_at_the_fermi_level_per_eV_per_atom_of_its_element": {"Ca 3d": 0.17, "Mn 3d": 0.51, "Ge 4s": 0.022, "Ge 4p": 0.17}}, "structure": {"cell": {"a": 6.547, "c": 8.972}, "sites": [["Ca", "2a", 0, 0, 0], ["Mn", "8i", 0.1588, 0.1588, 0.4145], ["Ge", "4c", 0, 0.5, 0], ["Ge", "8i", 0.198, 0.198, 0.6938]], "relaxed_in": "r²SCAN", "starting_structure": "a calculated one from the Open Quantum Materials Database"}, "ground_state": {"method": "r²SCAN", "program": "our DFT code", "energy_above_hull_meV_per_atom": 211, "magnetic_order": "antiferromagnetic"}, "notes_on_the_results": {"notes": ["Within 1.5 eV of the Fermi level the density of states, per eV and atom and averaged over about 0.1 eV, is highest (0.78) at +0.25 eV. Within 1.5 eV of the Fermi level it is lowest (0.27) at −0.10 eV.", "The remaining notes are on the crystal's structure and ground state.", "In its magnetic order, a distortion strains the crystal by up to 0.7% and shifts atoms by up to 0.09 Å, which is averaged out in the structure that is given."]}, "run_times": {"this_property": ["Our DFT code, r²SCAN single point with density of states, 2 runs (22 atoms, 144 k-points, 700-point k-mesh for the density of states, spin-polarised): 4.3 min each on 16 vCPUs (Intel Xeon).", "Of these, the runs added for the analysis of the shells (methods run: r²SCAN) used 69 vCPU-minutes.", "Of these, the runs added for the analysis of the Fermi level (methods run: r²SCAN) used 69 vCPU-minutes.", "A calculation may also rest on runs that weren't added for it."]}}